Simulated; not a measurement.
{"formula": "LiH3As2O7", "space_group": "C2/m", "property": "band gap", "method": {"name": "HSE06, without phonons or spin–orbit coupling, but for the values that name the coupling", "program": "dft"}, "notes": ["Coordinates of k are in the reciprocal axes of the conventional cell."], "values": {"band_gap_eV": 5.72, "gap_type": "indirect", "valence_top_at": "zone-boundary point k = (0, 0, 0.5)", "conduction_bottom_at": "Γ", "least_direct_gap_eV": 5.85, "least_direct_gap_at": "Γ", "band_gap_with_spin_orbit_eV": 5.72}, "structure": {"cell": {"a": 11.465, "b": 9.175, "c": 5.62, "beta": 115.52}, "sites": [["Li", "4g", 0, 0.1512, 0], ["H", "4i", 0.3121, 0, 0.6743], ["H", "8j", 0.1309, 0.1522, 0.5058], ["As", "4h", 0, 0.3472, 0.5], ["As", "4i", 0.2707, 0, 0.0443], ["O", "4i", 0.1336, 0, 0.0674], ["O", "4i", 0.2325, 0, 0.7106], ["O", "4i", 0.4233, 0, 0.5902], ["O", "8j", 0.0747, 0.2197, 0.3709], ["O", "8j", 0.1368, 0.346, 0.8389]], "relaxed_in": "r²SCAN", "starting_structure": "a measured one from the Crystallography Open Database"}, "ground_state": {"method": "r²SCAN", "program": "dft", "energy_above_hull_meV_per_atom": 0, "band_gap_eV": 4.43, "magnetic_order": "none"}, "notes_on_the_results": {"notes": ["Spin–orbit coupling doesn't change the gap in r²SCAN on this structure, and so is taken not to change HSE06's."], "on_the_method": {"known_error": "In our tests on crystals other than halides to which it gave 4 to 6 eV, HSE06 missed 14 measured band gaps by 0.4 eV on average, nearly always too narrow, and 28 edges of absorption by as much, either way."}}, "run_times": {"this_property": ["HSE06 single point with band energies (26 atoms, 24 k-points, bands at 5 k-points): 26 s on 16 vCPUs (AMD EPYC).", "r²SCAN+SOC single point with band energies (26 atoms, 36 k-points, with a search for the band edges over many further k-points): 15 s on 16 vCPUs (AMD EPYC).", "Together these used 11 vCPU-minutes.", "Of these, the runs added for a study of the band edges with spin–orbit coupling (methods run: r²SCAN+SOC) used 4.0 vCPU-minutes.", "A calculation may also rest on runs that weren't added for it."]}}